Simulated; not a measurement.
{"material": "amorphous SiO₂/largely crystalline HfO₂ with an oxide layer of 75% Zr and 25% Sr", "family": "dipole layers between amorphous silica and largely crystalline hafnia", "design": {"dopant": "Sr", "codopant": "Zr", "share": 75}, "added_cations_1e14_per_cm2": {"Sr": 1.81, "Zr": 5.44}, "method": "Learned potentials made this structure. NEP89 quenched the two films, and PET-MAD relaxed them, and then, with every mass set to 25 u, melted the middle of the stack at 5000 K, held it at 3200 K for 4.5 ps, cooled it to 1400 K in 9 ps and then to 100 K, and relaxed it. r²SCAN in our DFT code at 500 eV (PAW, Γ point, dipole correction) then relaxed it for up to 12 steps, towards 0.12 eV/Å. Atoms tagged 0 stayed where the potentials put them, and those tagged 2 moved as one body. The undoped stacks' and crystalline oxides' values were calculated beforehand in our DFT code, with the same PAW files. A threshold shift is the vacuum step of a blank, which is the same stack with a layer of HfO₂, less this stack's.", "check_against_measurements": {"summary": "This method missed its check against measured shifts twice. At first, against the stack with no layer, only three of La, Al, Y, Mg and Sc had the right sign, where four were asked. The blank was brought in after that, and Ti, Ta, Sr and three lanthanides were tried, the last with Y standing in for them in the melt. Differences between layers were then 0.32 V off (root mean square), where 0.25 was allowed and predicting no change gives 0.44. Against the blank, ten of the 11 shifts were too negative, and two of the three measured as positive weren't reproduced. The most negative shift was about twice the largest reported for it, and for the four new elements with negative measured shifts, differences were no better than predicting none. So the check supports a large change's direction, and not its size. Most measured doses are unknown, and two values are inferred from abstracts. The other elements, and the gap, thickness and energy, are unchecked.", "properties": {"threshold shift": {"bar": "missed, with differences between layers 0.32 V off, where 0.25 was allowed and predicting no change gives 0.44, and two of three measured positive shifts not reproduced", "least_change_taken_as_resolved": "0.75 V"}}}, "limits": "There is no silicon channel, gate metal or fixed charge, and the layer was put at the interface by hand. The potentials have no explicit long-range electrostatics. PET-MAD's energies favour large dipoles more than r²SCAN's do, so it probably exaggerates differences between layers. The slab's free faces can set its gap. The melt's height is fixed by an assumed volume for each oxide, which the added thickness mostly repeats.", "zero_of_the_shifts": "The blank only adds HfO₂ to HfO₂, which should shift nothing, yet its vacuum step lies 0.26 ± 0.05 V from that of the stack with no layer, for an unknown cause. So the zero of these shifts is unsure by about that much, and those from the blank were mostly more negative than the measured ones.", "cells": 127, "threshold_shift_V": {"mean": -0.429, "standard_error": 0.064}, "added_thickness_angstrom": {"mean": 2.624, "standard_error": 0.023}, "slab_gap_r2SCAN_plus_HSE06_opening_eV": {"mean": 4.99, "standard_error": 0.041}, "energy_per_cation_from_crystalline_oxide_eV": {"mean": -0.034, "standard_error": 0.031}, "single_cells_shifts_V": [0.05, -1.28, 0.13, -1.37, -1.01, 0.99, -0.54, -1.18, -1.24, -0.02, 0.7, -2.04, -0.19, -0.27, -0.7, 0.2, -0.17, 0.04, -0.32, -0.41, -0.73, -0.7, -0.06, 0.29, -0.11, 1.08, -0.69, -0.44, -1.6, -0.07, -0.21, -1.77, 0.22, 0.51, -1.14, -0.61, -0.12, 0.55, -0.94, 0.63, 0.16, -0.11, 0.07, -0.85, 0.09, -0.21, 0.89, -0.13, 0.11, -0.38, 0.23, -0.18, 1.02, -0.3, -0.23, -0.72, -0.2, 0.22, 0.44, -0.38, 0.23, 0.42, -0.89, -0.42, 0.13, -1.56, 0.86, -0.25, 0.07, -0.45, 0.31, 0.37, -1.16, -0.02, -0.5, -1.5, -0.41, -0.02, -0.71, -0.98, 0.55, -2.08, -0.72, -0.55, -2.52, -0.18, -0.15, -2.11, 0.66, 0.64, -1.2, -0.64, -1.04, -0.17, -1.1, -0.97, -1.2, -1.19, -1.02, -0.15, -0.4, -1.88, -0.41, -0.62, 0.06, -0.57, -1.15, -1.37, -0.16, -1.37, -0.91, 0.05, -1.11, -0.82, -0.3, -0.0, -0.17, -0.82, -0.22, -1.21, -0.69, 0.64, -0.46, -1.57, -1.26, -0.08, -1.11], "report": "Means over 127 cells, each ± its standard error. Learned potentials melted, quenched and relaxed them, and r²SCAN relaxed their middles further.\nLeft out: 1 because the gap was under 0.2 eV.\nThreshold shift from the blank: −0.43 ± 0.06 V. Single cells scatter by 0.72 V, with quartiles of −0.96, −0.32 and +0.05 V.\nThat is a dipole of −0.16 ± 0.02 D for each added cation, counted positive where the hafnia's side is positive.\nFrom the stack with no layer, the shift would be −0.16 ± 0.07 V. The check against measurements didn't settle which zero is better.\nFormal ionic charges on the same atoms, with no electronic screening, would give −0.44 ± 0.27 V from the blank.\nIn 4 of the cells, HSE06 at fixed atoms moves the shift by −0.00 ± 0.02 V. That isn't included.\nMeasured with Sr alone, in other stacks: the most negative of five caps of unknown dose (Kirsch et al., Applied Physics Letters, 2008), whose shifts were 0.25 to 0.6 V in size (Sivasubramani et al., VLSI Symposium 2007).\nNo measured shift was compared for Zr.\nSr: effective coordination number 5.4, with Sr–O bonds of 2.56 Å. Of its oxygens, 50% also bind Si and 47% Hf. Its depths have a standard deviation of 1.9 Å.\nZr: effective coordination number 5.1, with Zr–O bonds of 2.07 Å. Of its oxygens, 35% also bind Si and 58% Hf. Its depths have a standard deviation of 1.7 Å.\nAgainst the stack with no layer, Si–O–Si bridges change by −1.7 ± 0.2 a cell, and oxygens on just one Si by +3.6 ± 0.4. Against the blank, whose HfO₂ itself opens about two bridges, they change by +0.3 ± 0.2 and −0.6 ± 0.4.\nThickness added to the stack with no layer: +2.62 ± 0.02 Å. The melt was held 2.64 Å taller, by an assumed 36.4 Å³ for each added cation with its oxygen, so this thickness mostly repeats an input.\nGap of the whole slab: 4.99 ± 0.04 eV, against 5.09 in the blank. It is r²SCAN's mean of 3.96 eV, plus the 1.03 eV that HSE06 adds in 4 of the cells.\nIn r²SCAN the highest filled state lies 95% on O, with 27% in the two unmelted outer layers. In r²SCAN the lowest empty state lies 42% on O, 29% on Hf, 24% on Zr, with 41% in the two unmelted outer layers. A state's shares are as our DFT code divides it among the atoms, and another division would give other shares.\nEnergy to take in a cation from SrO (space group 225, relaxed in r²SCAN in VASP) and ZrO₂ (space group 14, relaxed in r²SCAN in VASP): −0.03 ± 0.03 eV. It includes what the fast quench leaves in the glass.\nr²SCAN's root mean square force on the melted atoms was 0.17 eV/Å before it relaxed them. The largest force left in a cell has a median of 0.10 eV/Å, and is at most 1.49.", "run_times": ["melt and quench of 2 cells with the learned potential PET-MAD, 64 runs (166 atoms): 2,000 to 5,212 s each on 4 vCPUs (AMD EPYC, Intel Xeon).", "r²SCAN relaxation in our DFT code, 128 runs (166 atoms): 101 to 847 s each on 16 vCPUs (AMD EPYC, Intel Xeon).", "HSE06 single point in our DFT code, 4 runs (166 atoms): 490 to 643 s each on 16 vCPUs (AMD EPYC)."]}